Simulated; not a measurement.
{"formula": "Pt5GaP", "space_group": "P4/mmm", "property": "Bader charges", "method": {"name": "r²SCAN, with Bader's analysis of the density", "program": "our DFT code", "known_error": "In our tests on over 100 crystals, our DFT code's and VASP's mean charges of an element differed by 0.01 e in the median, and by about 0.3 e at most, in perchlorates, where our DFT code's match a calculation with all the electrons."}, "notes": ["Sites are numbered by element in the order of the structure's list, and are given only where an element's atoms differ by 0.05 e or more.", "A Bader charge is not an oxidation state: in a salt it's usually smaller, and in an alloy it also counts how the atoms share the space.", "Our own script averages the atoms' charges, and gives any maximum of the density on a bond between two like atoms of a non-metal or metalloid to those atoms.", "Electrons between the atoms, as in an electride, count as an atom's unless the density has a maximum there.", "The values leave out spin–orbit coupling."], "values": {"mean_charges_e": {"Pt": -0.27, "Ga": 1.03, "P": 0.32}, "charges_of_unlike_sites_e": {"Pt1": -0.41, "Pt2": -0.23}, "mean_basin_volumes_Å3": {"Pt": 16.9, "Ga": 10.4, "P": 10.8}}, "structure": {"cell": {"a": 3.913, "c": 6.888}, "sites": [["Pt", "1a", 0, 0, 0], ["Pt", "4i", 0, 0.5, 0.2903], ["Ga", "1c", 0.5, 0.5, 0], ["P", "1b", 0, 0, 0.5]], "relaxed_in": "r²SCAN", "starting_structure": "a calculated one from the Materials Project"}, "ground_state": {"method": "r²SCAN", "program": "our DFT code", "energy_above_hull_meV_per_atom": 0, "magnetic_order": "none"}, "run_times": {"this_property": ["Our DFT code, r²SCAN single point with Bader charges (7 atoms, 810 k-points): 12 s on 4 vCPUs (AMD EPYC)."]}}